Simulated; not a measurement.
{"formula": "PbPt(SO4)2", "space_group": "C2/m", "property": "band gap", "method": {"name": "HSE06, without phonons or spin–orbit coupling, but for the values that name the coupling", "program": "dft", "known_error": "We have no test on such crystals, and in our tests on nine compounds of Pd, Pt or Ir without moments, none an oxide, fluoride or chloride, HSE06 missed the measured gap by 0.3 eV on average, either way."}, "notes": ["If this gap lies between the filled and the empty d levels of Pt, excitations within that shell can absorb light far below it.", "HSE06's band edges were sought on its k-mesh, at points where the ground state's bands lie at or near their edges, and where its own levels pointed to a narrower gap. So a place that symmetry doesn't fix is usually taken from those bands, and is only rough.", "The change that spin–orbit coupling makes to the gap is from HSE06 made self-consistent with it.", "Coordinates of k are in the reciprocal axes of the conventional cell."], "values": {"band_gap_eV": 3.71, "gap_type": "indirect", "valence_top_at": "zone-boundary point k = (0.5, 0.5, 0)", "conduction_bottom_at": "near k = (0.03, 0.5, −0.5)", "least_direct_gap_eV": 3.77, "least_direct_gap_at": "near k = (0.03, 0.5, −0.5)", "band_gap_with_spin_orbit_eV": 3.63, "least_direct_gap_with_spin_orbit_eV": 3.66}, "structure": {"cell": {"a": 10.077, "b": 5.025, "c": 7.886, "beta": 118.26}, "sites": [["Pb", "2a", 0, 0, 0], ["Pt", "2c", 0, 0, 0.5], ["S", "4i", 0.3995, 0, 0.2196], ["O", "4i", 0.2762, 0, 0.265], ["O", "4i", 0.3573, 0, 0.0147], ["O", "8j", -0.0005, 0.2583, 0.6954]], "relaxed_in": "r²SCAN", "starting_structure": "a calculated one from the Alexandria database"}, "ground_state": {"method": "r²SCAN", "program": "dft", "energy_above_hull_meV_per_atom": 28, "band_gap_eV": 2.22, "band_gap_with_spin_orbit_eV": 2.13, "magnetic_order": "none"}, "run_times": {"this_property": ["HSE06 single point with band energies, 2 runs (12 atoms): 13 s (30 k-points, bands at 2 k-points) and 28 s (60 k-points, bands at 6 k-points) on 16 vCPUs (Intel Xeon).", "HSE06+SOC single point with band energies (12 atoms, 30 k-points, bands at 2 k-points): 99 s on 16 vCPUs (Intel Xeon).", "Together these used 37 vCPU-minutes."]}}